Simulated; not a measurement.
{"title": "Cl* + H* → HCl(g), at two top atoms that face each other across a trough (Si–Cl and Ge–H) on otherwise H-covered Si(110)", "sort": "recombinative desorption", "process": "epitaxy on Si from the vapour, or its doping, pretreatment or contamination", "equation": "Cl* + H* → HCl(g)", "surface": "H-covered Si(110): unreconstructed. Each dangling bond bears H, except at the reacting site. The site is two top atoms that face each other across a trough (Si and Ge), of which the first bears Cl and the second H. In the equation, * marks a group on the surface.", "series": [{"series": "recombinative desorption, as the site changes (reaction: Cl* + H* → HCl(g); crystal: Si; face: (110); cover of the other sites: H; site's atoms: Si and Ge)", "what_changes": "the site", "here": "at two top atoms that face each other across a trough (Si–Cl and Ge–H)"}, {"series": "recombinative desorption, as the reaction changes (crystal: Si; face: (110); cover of the other sites: H; site: two top atoms that face each other across a trough; site's atoms: Si and Ge)", "what_changes": "the reaction", "here": "Cl* + H* → HCl(g), at two top atoms that face each other across a trough (Si–Cl and Ge–H)"}, {"series": "recombinative desorption, as the site's atoms change (reaction: Cl* + H* → HCl(g); crystal: Si; face: (110); cover of the other sites: H; site: two top atoms that face each other across a trough)", "what_changes": "the site's atoms", "here": "at two top atoms that face each other across a trough (Si–Cl and Ge–H)"}], "method": {"slab": "The slab has 5 atomic layers, and was built at the bulk's r²SCAN+rVV10 lattice constants. Its lowest layer is held, as is the underside's ending of H. The top's reconstruction and cover were chosen, and weren't tested against others. For this record DFT relaxed all but the 24 held atoms of the slab's 84 (GeSi₅₉H₂₃Cl), in a periodic cell of 11.53 by 10.87 Å at 90° (1.25 nm²) that is 22.5 Å high.", "dft": "Plane-wave PAW DFT in our DFT code, with a cutoff of 510 eV (around which the plane waves fade out), a 2×2 mesh of k-points shifted from Γ by 0.5 and 0.5 of a step, Gaussian smearing of 0.02 eV and a dipole correction. Each gas is one molecule in a box, at the same cutoff. Structures were converged on r²SCAN+rVV10's own forces, to 0.03 eV/Å unless a doubt says otherwise, by our optimiser, in which a learned potential only chooses the next point. Each energy is then a single point with a search for lower electronic states, magnetic ones included. The values in HSE06-D3(BJ), rev-vdW-DF2 and RPBE are such single points on r²SCAN+rVV10's structures, and not those methods' own minima or saddles. RPBE has no dispersion term, so can put a state that dispersion binds, as it does a large adsorbed molecule, far too high.", "search": "Paths were searched with the potential PET-MAD (PET-MAD-S 1.6, learned from r²SCAN without spin), with D3(BJ) added. From 1 choice of reacting atoms it relaxed 240 poses with the bonds half made, tried to climb from 1 of them to saddles, and drove the bonds from 30 other starts, and found 30 paths, repeats included. One of the lowest paths was then tried in DFT. Each saddle has a negative curvature in DFT, and was followed down on both sides. A lower path, or another reaction altogether, may exist.", "zero_point_terms": "They are harmonic, from the vibrations of 14 atoms at and around the reacting bonds, with all the others held. Each is for r²SCAN+rVV10's own states, and needn't suit a method whose value is between others."}, "known_errors": ["This sort of step missed our check against measurements. Against 6 measured barriers to the desorption of H₂ from Si, Ge and diamond, and of HCl and HBr from Ge, with zero-point terms added and the lowest of our mechanisms for each, r²SCAN+rVV10 was off by 0.33 eV on average (15% of their mean size), and too high in 4. On the same structures the error was 0.34 eV (15%) in HSE06-D3(BJ), 0.43 eV (19%) in rev-vdW-DF2, 0.49 eV (21%) in RPBE. Of 8 differences over 0.3 eV between those cases, r²SCAN+rVV10 had the right sign in 8, and was off by 0.63 eV (39%) on average. Most of the references rest on desorption peaks with an assumed prefactor, and are uncertain by about 15%. The largest misses, on diamond, are each for one mechanism. ", "In 94 random steps of this kind, a second search with two to four times the tries found a path more than 0.1 eV lower, or one with no barrier, in 6, where barriers averaged 1.0 eV. Six slower ones hadn't ended, and neither search can find a mechanism that wasn't among its routes.", "On our structures, mostly of non-metals, VASP's single points repeated 133 of r²SCAN+rVV10's barriers to 0.008 eV on average (1% of their mean size), and 159 reaction energies to 0.012 eV (1%). A finer k-mesh moved such values by under 0.01 eV on average (under 1%), and by 0.17 eV at most.", "Energies are electronic ones, extrapolated to no smearing, with no zero-point, thermal or entropy terms and no spin–orbit coupling. They hold for this slab and coverage, and the slab's size wasn't varied for this case."], "reacting_bonds": {"site_and_mechanism": "the two groups join and leave", "bonds_to_form": ["Cl84–H83"], "bonds_to_break": ["Ge8–H83"], "bonds_free_to_break_or_stay": ["Si5–Cl84"]}, "outcome": "One saddle was found on the path. The path's largest rise is from the surface before the step to the products apart.", "values": [{"quantity": "barrier", "definition": "The energy of the saddle less that of the surface before the step.", "eV": {"r²SCAN+rVV10": 2.68, "HSE06-D3(BJ)": 2.71, "rev-vdW-DF2": 2.45, "RPBE": 2.39}, "agreement": "The slab's 3 methods with dispersion span 0.26 eV, or 10% of r²SCAN+rVV10's value.", "zero_point_term_to_add_eV": {"r²SCAN+rVV10": -0.09}}, {"quantity": "reverse barrier", "definition": "The energy of the saddle less that of the path's end.", "eV": {"r²SCAN+rVV10": 0.06, "HSE06-D3(BJ)": 0.09, "rev-vdW-DF2": -0.08, "RPBE": 0.07}, "agreement": "The slab's 3 methods with dispersion disagree on the sign, and span 0.17 eV.", "zero_point_term_to_add_eV": {"r²SCAN+rVV10": -0.03}}, {"quantity": "largest rise", "definition": "Each method's own largest rise from one state to a later one, between the reactants and the products, among the states that it calculated. In r²SCAN+rVV10 it's from the surface before the step to the products apart.", "eV": {"r²SCAN+rVV10": 2.84, "HSE06-D3(BJ)": 2.87, "rev-vdW-DF2": 2.75, "RPBE": 2.39}, "agreement": "The slab's 3 methods with dispersion span 0.12 eV, or 4% of r²SCAN+rVV10's value.", "zero_point_term_to_add_eV": {"r²SCAN+rVV10": -0.07}}, {"quantity": "reaction energy", "definition": "The energy of the products apart less that of the surface before the step. It's negative where the step releases energy. The surface after is the lowest of 3 relaxed forms.", "eV": {"r²SCAN+rVV10": 2.84, "HSE06-D3(BJ)": 2.87, "rev-vdW-DF2": 2.75, "RPBE": 2.29}, "agreement": "The slab's 3 methods with dispersion agree on the sign, and span 0.12 eV, or 4% of r²SCAN+rVV10's value. RPBE, without dispersion, has the same sign as r²SCAN+rVV10.", "zero_point_term_to_add_eV": {"r²SCAN+rVV10": -0.07}}, {"quantity": "reaction energy before anything leaves", "definition": "The energy of the path's end less that of the surface before the step.", "eV": {"r²SCAN+rVV10": 2.62, "HSE06-D3(BJ)": 2.61, "rev-vdW-DF2": 2.53, "RPBE": 2.32}, "agreement": "The slab's 3 methods with dispersion agree on the sign, and span 0.09 eV, or 3% of r²SCAN+rVV10's value. RPBE, without dispersion, has the same sign as r²SCAN+rVV10.", "zero_point_term_to_add_eV": {"r²SCAN+rVV10": -0.06}}, {"quantity": "desorption energy of what leaves", "definition": "The energy of the products apart less that of the path's end. It includes the surface's relaxation afterwards, and no barrier to it was searched for.", "eV": {"r²SCAN+rVV10": 0.22, "HSE06-D3(BJ)": 0.26, "rev-vdW-DF2": 0.22, "RPBE": -0.03}, "agreement": "The slab's 3 methods with dispersion agree on the sign, and span 0.04 eV, or 18% of r²SCAN+rVV10's value.", "zero_point_term_to_add_eV": {"r²SCAN+rVV10": -0.02}}], "rate_constants": {"about": "log₁₀ of rates in s⁻¹ over one saddle at one site, by harmonic transition-state theory. Each takes its method's energies, and r²SCAN+rVV10's quantum vibrations of the atoms that the zero-point terms cover, with those under 50 cm⁻¹ raised to that. The spread is that of the methods with dispersion. It isn't the whole error, since tunnelling, other paths, anharmonic motion and the other atoms' entropy are left out. None is given where a barrier is too low for the theory, or from a molecule that the method binds by under 3kT. They haven't been checked against measurements, and aren't rates of growth or etching.", "tables": [{"of": "From the surface before the step over the saddle. The products lie above this saddle, so the whole step can be far slower.", "rates": [{"celsius": 400, "log10_per_second": {"r²SCAN+rVV10": -5.7, "HSE06-D3(BJ)": -5.9, "rev-vdW-DF2": -4.0, "RPBE": -3.5}, "spread_in_decades": 1.9}, {"celsius": 600, "log10_per_second": {"r²SCAN+rVV10": -1.2, "HSE06-D3(BJ)": -1.3, "rev-vdW-DF2": 0.2, "RPBE": 0.5}, "spread_in_decades": 1.5}, {"celsius": 800, "log10_per_second": {"r²SCAN+rVV10": 1.7, "HSE06-D3(BJ)": 1.6, "rev-vdW-DF2": 2.8, "RPBE": 3.1}, "spread_in_decades": 1.2}, {"celsius": 1000, "log10_per_second": {"r²SCAN+rVV10": 3.7, "HSE06-D3(BJ)": 3.6, "rev-vdW-DF2": 4.6, "RPBE": 4.8}, "spread_in_decades": 1.0}]}, {"of": "Backwards from the path's end over the saddle. The molecule can desorb instead, so this doesn't rank gases by how readily they react.", "rates": [{"celsius": 400, "log10_per_second": {"r²SCAN+rVV10": null, "HSE06-D3(BJ)": 11.7, "rev-vdW-DF2": null, "RPBE": null}}, {"celsius": 600, "log10_per_second": {"r²SCAN+rVV10": null, "HSE06-D3(BJ)": 11.8, "rev-vdW-DF2": null, "RPBE": null}}]}]}, "states": {"about": "All of these are r²SCAN+rVV10's, unless a key names another method. An atom's number is its place in the cell, and a bonded neighbour is any atom within about 1.3 times the sum of the covalent radii, which at a saddle can be a mere contact. Energies count from the surface before the step, with any arriving gas far away. An imaginary wavenumber is from DFT's curvature along a direction that the optimiser's model gave, so its size is a lower limit. Stiff vibrations are the harmonic ones above 1300 cm⁻¹, of the atoms around the reacting bonds alone. Bader's charges are left out where their basins were doubtful, and on a slab with covalent bonds between like atoms, where their signs can mislead. Löwdin's are on another scale, and are too positive by the electrons that their orbitals miss, as their mean shows. Atoms' moments are Hirshfeld's. A slab's gap and edges are those of the whole thin slab at its k-points, surface states and underside included, so they aren't the material's own. Those points omit Γ, so they can overstate even the slab's gap, and serve only to compare states. Where a molecule has no bound empty level, its LUMO is a state of its box. The dipole is the whole cell's, and is positive where its positive end is on top.", "in_order": [{"state": "the surface before the step", "is": "a minimum", "energy_eV": 0.0, "lengths_Å": {"Cl84–H83": 2.98, "Ge8–H83": 1.53, "Si5–Cl84": 2.09}, "stiff_vibrations_per_cm": [2089, 2150, 2152, 2155, 2160], "bonded_neighbours_Å": {"Si5": "Cl84 2.09, Si3 2.34, Si2 2.34, Si17 2.35", "Ge8": "H83 1.53, Si10 2.37, Si11 2.38, Si20 2.39", "H83": "Ge8 1.53", "Cl84": "Si5 2.09"}, "loewdin_charges_e": {"Si5": 0.37, "Ge8": 0.02, "H83": -0.01, "Cl84": -0.25, "mean of all atoms": 0.04}, "gap_eV": {"r²SCAN+rVV10": 2.06, "HSE06-D3(BJ)": 2.5}, "band_edges_from_the_vacuum_eV": {"r²SCAN+rVV10": {"highest_filled": -5.45, "lowest_empty": -3.38}, "HSE06-D3(BJ)": {"highest_filled": -5.69, "lowest_empty": -3.19}}, "dipole_e_Å": -0.11}, {"state": "the path's start", "is": "a minimum", "energy_eV": 0.0, "lengths_Å": {"Cl84–H83": 2.97, "Ge8–H83": 1.53, "Si5–Cl84": 2.09}}, {"state": "the saddle", "is": "a saddle", "energy_eV": 2.68, "lengths_Å": {"Cl84–H83": 1.35, "Ge8–H83": 2.19, "Si5–Cl84": 3.22}, "angles_deg": {"Ge8–H83–Cl84": 170, "Si5–Cl84–H83": 90}, "imaginary_wavenumber_per_cm": 163, "stiff_vibrations_per_cm": [1734, 2148, 2150, 2157, 2161], "bonded_neighbours_Å": {"Si5": "Si2 2.32, Si3 2.32, Si17 2.32", "Ge8": "Si10 2.37, Si11 2.37, Si20 2.38", "H83": "Cl84 1.35", "Cl84": "H83 1.35"}, "loewdin_charges_e": {"Si5": 0.1, "Ge8": -0.13, "H83": 0.19, "Cl84": -0.2, "mean of all atoms": 0.04}, "moments_muB": {"cell": 0.0, "Si5": 0.4, "Ge8": -0.32}, "gap_eV": {"r²SCAN+rVV10": 0.24, "HSE06-D3(BJ)": 0.46}, "dipole_e_Å": -0.18}, {"state": "the path's end", "is": "a minimum", "energy_eV": 2.62, "lengths_Å": {"Cl84–H83": 1.31, "Ge8–H83": 2.37, "Si5–Cl84": 3.79}, "stiff_vibrations_per_cm": [2152, 2152, 2158, 2162, 2412], "bonded_neighbours_Å": {"Si5": "Si2 2.33, Si3 2.33, Si17 2.33", "Ge8": "Si11 2.37, Si10 2.37, Si20 2.37", "H83": "Cl84 1.31", "Cl84": "H83 1.31"}, "loewdin_charges_e": {"Si5": 0.04, "Ge8": -0.08, "H83": 0.21, "Cl84": -0.21, "mean of all atoms": 0.04}, "moments_muB": {"cell": 0.0, "Si5": 0.55, "Ge8": -0.45}, "gap_eV": {"r²SCAN+rVV10": 0.77, "HSE06-D3(BJ)": 1.13}, "dipole_e_Å": -0.23}, {"state": "the surface after the step", "is": "a minimum", "stiff_vibrations_per_cm": [2148, 2150, 2153, 2158], "bonded_neighbours_Å": {"Si5": "Si17 2.33, Si2 2.33, Si3 2.33", "Ge8": "Si11 2.37, Si10 2.37, Si20 2.37"}, "loewdin_charges_e": {"Si5": 0.02, "Ge8": -0.06, "mean of all atoms": 0.04}, "moments_muB": {"cell": 0.0, "Si5": 0.56, "Ge8": -0.53}, "gap_eV": {"r²SCAN+rVV10": 1.04, "HSE06-D3(BJ)": 1.41}, "band_edges_from_the_vacuum_eV": {"r²SCAN+rVV10": {"highest_filled": -5.06, "lowest_empty": -4.03}, "HSE06-D3(BJ)": {"highest_filled": -5.24, "lowest_empty": -3.82}}, "dipole_e_Å": -0.03}, {"state": "the leaving gas", "is": "a molecule of HCl", "lengths_Å": {"Cl84–H83": 1.28}, "stiff_vibrations_per_cm": [2972], "bonded_neighbours_Å": {"H83": "Cl84 1.28", "Cl84": "H83 1.28"}, "loewdin_charges_e": {"H83": 0.28, "Cl84": -0.19, "mean of all atoms": 0.05}, "homo_lumo_gap_eV": {"r²SCAN+rVV10": 7.77, "HSE06-D3(BJ)": 8.29}}]}, "structures": {"about": "Positions in Å of the reacting groups and the atoms that hold them, with the vacuum along +z. The slab is periodic in its plane, so two bonded atoms may be printed a cell apart. The minima and saddles are r²SCAN+rVV10's.", "the path's start": "Si2 3.83 1.34 14.87; Si3 7.71 1.34 14.87; Si5 5.77 2.66 14.86; Ge8 3.83 6.83 14.92; Si10 1.89 8.19 14.88; Si11 5.80 8.17 14.90; Si17 5.77 4.08 12.98; Si20 3.84 5.43 12.98; H83 3.79 5.95 16.17; Cl84 5.78 3.78 16.62", "the saddle": "Si2 3.83 1.36 14.89; Si3 7.71 1.36 14.88; Si5 5.76 2.63 14.75; Ge8 3.85 6.80 14.93; Si10 1.90 8.16 14.90; Si11 5.79 8.16 14.90; Si17 5.76 4.10 12.96; Si20 3.84 5.44 12.97; H83 4.38 5.34 16.47; Cl84 4.92 4.41 17.29", "the path's end": "Si2 3.84 1.39 14.90; Si3 7.69 1.38 14.89; Si5 5.77 2.69 14.83; Ge8 3.85 6.84 14.83; Si10 1.88 8.16 14.90; Si11 5.81 8.17 14.90; Si17 5.77 4.08 12.97; Si20 3.84 5.41 12.95; H83 4.27 5.48 16.73; Cl84 4.62 4.77 17.78"}, "run_times": ["relaxations with the learned potential PET-MAD and D3(BJ) (84 atoms): 15 s on 8 vCPUs (Intel Xeon).", "search for the step's paths with the learned potential PET-MAD and D3(BJ), 2 runs (84 atoms): 260 to 465 s each on 16 vCPUs (AMD EPYC).", "r²SCAN+rVV10 relaxation in our DFT code, with the learned potential PET-MAD choosing the steps, 7 runs (82 to 84 atoms): 47 to 410 s each on 16 vCPUs (AMD EPYC, Intel Xeon).", "r²SCAN+rVV10 single point in our DFT code, with a search for lower electronic states, 11 runs (82 to 84 atoms): 96 to 241 s each on 16 vCPUs (AMD EPYC, Intel Xeon).", "r²SCAN+rVV10 search for saddles and their ends in our DFT code, with the learned potential PET-MAD choosing the steps, 2 runs (84 atoms): 3,420 to 4,636 s each on 16 vCPUs (AMD EPYC, Intel Xeon).", "search for the lowest product with the learned potential PET-MAD and D3(BJ) (84 atoms): 57 s on 16 vCPUs (Intel Xeon).", "r²SCAN+rVV10 relaxation of a molecule in our DFT code, with the learned potential PET-MAD choosing the steps, 2 runs (2 atoms): 20 to 25 s each on 8 vCPUs (AMD EPYC, Intel Xeon).", "r²SCAN+rVV10 single point of a molecule in our DFT code, with a search for lower electronic states, 2 runs (2 atoms): 22 to 26 s each on 8 vCPUs (AMD EPYC, Intel Xeon).", "rev-vdW-DF2 single point of a molecule in our DFT code, with a search for lower electronic states, 2 runs (2 atoms): 16 to 19 s each on 8 vCPUs (AMD EPYC).", "RPBE single point of a molecule in our DFT code, with a search for lower electronic states, 2 runs (2 atoms): 10 to 11 s each on 8 vCPUs (AMD EPYC).", "HSE06-D3(BJ) single point of a molecule in our DFT code, with a search for lower electronic states, 2 runs (2 atoms): 18 to 20 s each on 8 vCPUs (AMD EPYC, Intel Xeon).", "rev-vdW-DF2 single point in our DFT code, with a search for lower electronic states, 2 runs (82 to 84 atoms): 48 to 119 s each on 16 vCPUs (AMD EPYC).", "RPBE single point in our DFT code, with a search for lower electronic states, 2 runs (82 to 84 atoms): 25 to 80 s each on 16 vCPUs (AMD EPYC).", "HSE06-D3(BJ) single point in our DFT code, with a search for lower electronic states, 2 runs (82 to 84 atoms): 13 to 19 s each on one H200.", "r²SCAN+rVV10 force constants by finite differences in our DFT code, 5 runs (82 to 84 atoms): 734 to 3,904 s each on 16 vCPUs (AMD EPYC).", "r²SCAN+rVV10 force constants by finite differences in our DFT code, 2 runs (2 atoms): 38 to 94 s each on 8 vCPUs (AMD EPYC, Intel Xeon).", "rev-vdW-DF2 single points on 3 structures in our DFT code, with a search for lower electronic states (84 atoms): 321 s on 16 vCPUs (AMD EPYC).", "RPBE single points on 3 structures in our DFT code, with a search for lower electronic states (84 atoms): 339 s on 16 vCPUs (AMD EPYC).", "HSE06-D3(BJ) single points on 3 structures in our DFT code, with a search for lower electronic states (84 atoms): 49 s on one H200."]}